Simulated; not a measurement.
{"formula": "Cr2Ni9Al", "space_group": "P4/mmm", "property": "magnetic moments under pressure", "method": {"name": "r²SCAN, from cells of slightly less and more volume with the shape and atoms relaxed, at 0 K", "program": "dft", "known_error": "In our tests of r²SCAN on three strongly magnetic metals, the net moment's fall with pressure was within 12% of the measured one in two of them, but three times too small in YFe₂, and in 29 crystals whose d ln m/d ln V was 1 or more, another meta-GGA found no magnetic order in half, and typically differed by a factor of two in the rest."}, "notes": ["The remaining notes are on the crystal's structure and ground state.", "r²SCAN puts the magnetic metals Cr, Fe and Co too low in energy beside many of their compounds, so one that has been made can seem unstable, most of all where that element is among its competing phases.", "r²SCAN can give a metal moments that are too large, or that the real one lacks, and can choose the wrong order."], "structure": {"cell": {"a": 3.52, "c": 10.617}, "sites": [["Cr", "2g", 0, 0, 0.3329], ["Ni", "1c", 0.5, 0.5, 0], ["Ni", "2e", 0, 0.5, 0.5], ["Ni", "2h", 0.5, 0.5, 0.332], ["Ni", "4i", 0, 0.5, 0.1665], ["Al", "1a", 0, 0, 0]], "relaxed_in": "r²SCAN", "starting_structure": "a calculated one from the Alexandria database"}, "values": {"log_moment_slope_with_log_volume": 2.38, "hydrostatic_bulk_modulus_GPa": 194}, "ground_state": {"method": "r²SCAN", "program": "dft", "energy_above_hull_meV_per_atom": 16, "magnetic_order": "ferrimagnetic"}, "notes_on_the_results": {"notes": ["With 2% less and more volume (steps of 0.02 in ln V), and the shape and atoms relaxed, in the same magnetic order, the pressure changes by +4.07 and −3.68 GPa, which is a bulk modulus of 194 GPa. Each 1% of volume changes a by 0.33% and c by 0.34%.", "The integral of the spin density's size, which is 0.67 μB per atom, changes by −4.78% when squeezed and by +4.76% when stretched, so d ln m/d ln V is 2.38. The net moment changes by −0.012 and +0.017 μB per formula unit."]}, "run_times": {"this_property": ["r²SCAN relaxation in a fixed cell, 7 runs (12 atoms, 726 k-points, spin-polarised): from 16 s to 59 s (both of those: 3 steps) on 16 vCPUs, summing to 4.8 min."]}}